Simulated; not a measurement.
{"material": "amorphous Si₀.₇Ga₀.₃O₁.₁₃N₀.₄₈ on GaN", "family": "amorphous insulators on GaN and silicon carbide", "design": {"channel": "GaN", "host": "Si", "guest": "Ga", "share": 0.3, "nitrogen": 0.3}, "what": "one cell of amorphous Si₀.₇Ga₀.₃O₁.₁₃N₀.₄₈", "formula": "Ga14N22O54Si33", "method": "Quenched from the melt with the learned potential PET-MAD, which also gave the vibrations, and relaxed with its cell in r²SCAN (our DFT code). The gap with vibrations is from one snapshot, so its difference from the gap at rest is noisy. A gap is at Γ. It passes over one filled level for every 20 anions, and up to as many empty ones that are spread over fewer than ten atoms. The optical permittivity is from r²SCAN in VASP.", "check_against_measurements": {"summary": "Barriers for holes were compared with 18 photoemission values from three groups, mostly of simple oxides on GaN. A change of insulator within one group's values was 0.63 eV off, against 1.03 eV for predicting no change, but among the metal oxides alone it was hardly better than predicting no change. Barriers for electrons failed the same check (1.6 eV off, no better than no change), and oxynitrides, the interface's own dipole and the other properties are unchecked.", "properties": {"barrier for holes": {"bar": "missed, with an error in a change of 0.63 eV, where 0.5 was allowed and predicting no change gives 1.03", "least_change_taken_as_resolved": "0.65 eV"}}, "failed": {"barrier for electrons": "an error in a change of 1.63 eV, against a bar of 0.50 and 1.60 for predicting no change"}}, "known_limit": "Against 12 measured cases on GaN and SiC, ten of this method's conduction edges were within about 0.8 eV, as often high as low. MgO's was about 3 eV too low, and that of an oxide of Al and Ti 1.5 eV too high. So a change in the barrier for electrons between insulators was no better than predicting none.", "caveats": ["By our own rule, a cell is partly crystallised if its cations' strongest Bragg peak is over half a perfect crystal's. Glassy ones have 0.15 to 0.4 of it, and some lie between.", "The hybrid's gaps of these glasses can miss those of real films by about 2 eV either way. Silica's is 9.9 eV against a measured 8.9 (Afanas'ev and Stesmans, 2000), and MgO's barriers on GaN are 2.3 eV for holes and 0.1 for electrons, against a measured 1.2 and 2.8 (Supardan and colleagues, 2019)."], "quench_ps": 14.4, "partly_crystallised": false, "density_g_cm3": 2.967, "optical_permittivity_zz": 2.793, "gap_ev": {"r2scan": 3.358, "hse06": 4.425, "dielectric_dependent_pbe0": 6.191, "dielectric_dependent_pbe0_with_vibrations": 6.187}, "cations": {"Ga": {"anions_around": 3.643, "median_bond_angstrom": 1.858}, "Si": {"anions_around": 4.0, "median_bond_angstrom": 1.66}}, "largest_force_left_ev_angstrom": 0.052, "structure_from_learned_potential": {"lattice_angstrom": [[12.024, 0.0, 0.0], [0.0, 12.024, 0.0], [0.0, 0.0, 12.024]], "sites_fractional": [["O", 0.5849, 0.0101, 0.3202], ["O", 0.553, 0.0356, 0.7009], ["N", 0.5467, 0.788, 0.0067], ["O", 0.3034, 0.6964, 0.2659], ["N", 0.6622, 0.2314, 0.2194], ["O", 0.7181, 0.1261, 0.582], ["O", 0.3842, 0.9121, 0.9261], ["Si", 0.1062, 0.6425, 0.6901], ["N", 0.7866, 0.2504, 0.8438], ["O", 0.7858, 0.673, 0.2019], ["O", 0.6384, 0.5475, 0.6764], ["N", 0.6697, 0.7912, 0.3511], ["N", 0.3103, 0.478, 0.7951], ["N", 0.6003, 0.7676, 0.7521], ["Si", 0.1829, 0.4094, 0.7743], ["O", 0.1448, 0.3462, 0.8909], ["Si", 0.5738, 0.6652, 0.6592], ["Si", 0.405, 0.0145, 0.0146], ["O", 0.0764, 0.6836, 0.5639], ["Si", 0.7939, 0.1918, 0.1896], ["O", 0.2933, 0.0404, 0.0852], ["Si", 0.9184, 0.291, 0.3757], ["Si", 0.5783, 0.8988, 0.3914], ["Ga", 0.0323, 0.2476, 0.5906], ["Si", 0.0315, 0.9162, 0.3031], ["Si", 0.8882, 0.1649, 0.8031], ["Si", 0.62, 0.9036, 0.0459], ["O", 0.0285, 0.0229, 0.3848], ["N", 0.8426, 0.4027, 0.0054], ["Ga", 0.0454, 0.9095, 0.0528], ["Ga", 0.8245, 0.3732, 0.7603], ["Si", 0.7633, 0.2874, 0.9768], ["O", 0.2771, 0.7278, 0.488], ["O", 0.2145, 0.1379, 0.8814], ["Si", 0.779, 0.2426, 0.583], ["Si", 0.3336, 0.1509, 0.8249], ["Ga", 0.5607, 0.1038, 0.208], ["N", 0.2378, 0.6894, 0.7115], ["O", 0.5327, 0.3997, 0.7814], ["O", 0.0772, 0.8123, 0.9479], ["Si", 0.9764, 0.7408, 0.8908], ["N", 0.5007, 0.4083, 0.5542], ["Ga", 0.8332, 0.5413, 0.9275], ["N", 0.7206, 0.8848, 0.1444], ["Si", 0.5954, 0.0662, 0.5762], ["O", 0.8694, 0.8224, 0.8632], ["Ga", 0.4034, 0.7044, 0.3717], ["N", 0.0384, 0.2761, 0.4382], ["O", 0.6977, 0.9401, 0.9354], ["N", 0.4311, 0.6422, 0.6556], ["Si", 0.8314, 0.9431, 0.9093], ["Si", 0.6397, 0.6656, 0.4162], ["O", 0.868, 0.507, 0.7796], ["Ga", 0.5212, 0.8896, 0.7009], ["Ga", 0.1199, 0.1436, 0.3927], ["N", 0.5138, 0.5928, 0.3883], ["O", 0.6934, 0.5944, 0.934], ["O", 0.3667, 0.2739, 0.7868], ["O", 0.1564, 0.619, 0.1293], ["Si", 0.1842, 0.0869, 0.1542], ["O", 0.3128, 0.769, 0.0617], ["O", 0.2977, 0.2298, 0.519], ["Si", 0.5035, 0.4527, 0.417], ["Si", 0.4096, 0.7827, 0.9691], ["O", 0.5179, 0.1482, 0.5069], ["O", 0.3101, 0.0986, 0.7019], ["O", 0.395, 0.6814, 0.8782], ["O", 0.1264, 0.122, 0.572], ["Si", 0.3999, 0.4433, 0.1043], ["Ga", 0.0708, 0.5813, 0.2435], ["O", 0.8138, 0.1891, 0.0562], ["O", 0.4411, 0.2002, 0.1668], ["O", 0.8572, 0.0347, 0.8109], ["O", 0.2978, 0.3911, 0.1739], ["O", 0.1068, 0.5045, 0.7148], ["Si", 0.3327, 0.7424, 0.6164], ["O", 0.5204, 0.4174, 0.1682], ["O", 0.8189, 0.068, 0.2308], ["Ga", 0.3283, 0.2708, 0.2573], ["O", 0.458, 0.8411, 0.3942], ["Si", 0.2367, 0.1805, 0.6237], ["N", 0.9025, 0.8679, 0.2516], ["O", 0.3849, 0.8631, 0.6374], ["Si", 0.802, 0.5598, 0.2709], ["O", 0.1202, 0.1773, 0.0636], ["O", 0.1677, 0.296, 0.6824], ["O", 0.7343, 0.4557, 0.2103], ["Si", 0.6284, 0.3691, 0.2349], ["N", 0.9045, 0.9706, 0.0291], ["Si", 0.8419, 0.9588, 0.1547], ["O", 0.7055, 0.3454, 0.6426], ["N", 0.899, 0.2334, 0.6672], ["Si", 0.2844, 0.6624, 0.1398], ["N", 0.413, 0.3754, 0.9804], ["O", 0.6066, 0.9426, 0.5201], ["Si", 0.1405, 0.7082, 0.4467], ["O", 0.6134, 0.3932, 0.3664], ["O", 0.7479, 0.5838, 0.3933], ["N", 0.1038, 0.968, 0.1834], ["O", 0.406, 0.3574, 0.3734], ["N", 0.2196, 0.158, 0.274], ["O", 0.9387, 0.6414, 0.9701], ["O", 0.6312, 0.2907, 0.9934], ["O", 0.8137, 0.2874, 0.4597], ["Si", 0.4125, 0.3889, 0.843], ["Ga", 0.4941, 0.2515, 0.0278], ["Si", 0.5881, 0.4247, 0.661], ["Ga", 0.8951, 0.4045, 0.146], ["O", 0.0178, 0.6986, 0.7702], ["Ga", 0.4394, 0.2726, 0.5081], ["O", 0.3768, 0.5738, 0.0936], ["N", 0.8945, 0.2779, 0.2421], ["Si", 0.3445, 0.6153, 0.7701], ["O", 0.1313, 0.5953, 0.3781], ["O", 0.4241, 0.1216, 0.9239], ["O", 0.093, 0.8128, 0.3738], ["Si", 0.7671, 0.7988, 0.2471], ["Ga", 0.6313, 0.7183, 0.8948], ["O", 0.6244, 0.7079, 0.5423], ["N", 0.9355, 0.5118, 0.2532], ["Si", 0.1181, 0.2159, 0.9326], ["N", 0.5289, 0.008, 0.0823], ["O", 0.006, 0.1825, 0.8668]]}, "structure_after_r2scan": {"lattice_angstrom": [[11.884, -0.193, -0.151], [-0.193, 11.888, 0.195], [-0.151, 0.195, 12.189]], "sites_fractional": [["O", 0.6016, 0.0063, 0.3169], ["O", 0.57, 0.0503, 0.681], ["N", 0.5383, 0.7803, 0.0114], ["O", 0.3018, 0.6893, 0.2678], ["N", 0.6693, 0.2309, 0.2183], ["O", 0.7098, 0.1538, 0.5349], ["O", 0.3765, 0.9093, 0.9332], ["Si", 0.1047, 0.6468, 0.6921], ["N", 0.7951, 0.2661, 0.8454], ["O", 0.815, 0.6627, 0.2324], ["O", 0.6359, 0.5504, 0.6589], ["N", 0.678, 0.7841, 0.3544], ["N", 0.3123, 0.4802, 0.7948], ["N", 0.6091, 0.7757, 0.7459], ["Si", 0.1845, 0.4091, 0.7701], ["O", 0.1442, 0.3437, 0.8857], ["Si", 0.5754, 0.671, 0.6587], ["Si", 0.4057, 0.0095, 0.0183], ["O", 0.0726, 0.6875, 0.5656], ["Si", 0.8018, 0.192, 0.1891], ["O", 0.2965, 0.0381, 0.0866], ["Si", 0.9323, 0.3335, 0.3658], ["Si", 0.5878, 0.8934, 0.3887], ["Ga", 0.0168, 0.233, 0.5796], ["Si", 0.04, 0.9152, 0.3028], ["Si", 0.8804, 0.172, 0.7982], ["Si", 0.6181, 0.8927, 0.0523], ["O", 0.0479, 0.0192, 0.3854], ["N", 0.83, 0.4173, 0.0124], ["Ga", 0.0456, 0.9102, 0.051], ["Ga", 0.8246, 0.3852, 0.7517], ["Si", 0.7646, 0.2921, 0.9759], ["O", 0.2805, 0.7307, 0.4899], ["O", 0.2143, 0.1357, 0.8783], ["Si", 0.7763, 0.2672, 0.5646], ["Si", 0.336, 0.1516, 0.8276], ["Ga", 0.5673, 0.0998, 0.205], ["N", 0.2392, 0.6963, 0.709], ["O", 0.537, 0.4105, 0.7808], ["O", 0.0815, 0.8232, 0.944], ["Si", 0.9792, 0.7495, 0.886], ["N", 0.4859, 0.3935, 0.5556], ["Ga", 0.8254, 0.5521, 0.9239], ["N", 0.7246, 0.8684, 0.146], ["Si", 0.5938, 0.077, 0.5519], ["O", 0.8742, 0.8322, 0.8537], ["Ga", 0.4025, 0.6982, 0.3757], ["N", 0.0412, 0.2734, 0.4346], ["O", 0.6942, 0.9218, 0.9379], ["N", 0.4316, 0.6474, 0.6596], ["Si", 0.8276, 0.9434, 0.9076], ["Si", 0.638, 0.6607, 0.4247], ["O", 0.8593, 0.5226, 0.7784], ["Ga", 0.5402, 0.8996, 0.6802], ["Ga", 0.1232, 0.1553, 0.3768], ["N", 0.5113, 0.5843, 0.3945], ["O", 0.6859, 0.6047, 0.9279], ["O", 0.3756, 0.2765, 0.7956], ["O", 0.1507, 0.5948, 0.1456], ["Si", 0.187, 0.0843, 0.1495], ["O", 0.297, 0.7577, 0.0593], ["O", 0.2666, 0.2009, 0.5137], ["Si", 0.4956, 0.4409, 0.4201], ["Si", 0.3999, 0.7772, 0.9736], ["O", 0.495, 0.1388, 0.485], ["O", 0.3146, 0.1037, 0.7054], ["O", 0.391, 0.682, 0.8797], ["O", 0.0987, 0.1128, 0.6235], ["Si", 0.4059, 0.4443, 0.1021], ["Ga", 0.0793, 0.5607, 0.269], ["O", 0.8207, 0.1966, 0.0573], ["O", 0.4471, 0.1973, 0.1652], ["O", 0.8353, 0.0432, 0.8116], ["O", 0.3001, 0.3857, 0.1634], ["O", 0.1044, 0.5073, 0.7169], ["Si", 0.3369, 0.7498, 0.6168], ["O", 0.5249, 0.4171, 0.1721], ["O", 0.818, 0.0631, 0.2227], ["Ga", 0.335, 0.2666, 0.2491], ["O", 0.4639, 0.8365, 0.3849], ["Si", 0.2195, 0.1749, 0.6357], ["N", 0.9076, 0.8692, 0.2538], ["O", 0.395, 0.8717, 0.6276], ["Si", 0.8069, 0.548, 0.3045], ["O", 0.1201, 0.1695, 0.0549], ["O", 0.1815, 0.3038, 0.6805], ["O", 0.7364, 0.4548, 0.2305], ["Si", 0.6279, 0.3624, 0.2436], ["N", 0.9027, 0.9686, 0.0272], ["Si", 0.8437, 0.9546, 0.1523], ["O", 0.7, 0.3532, 0.6365], ["N", 0.8874, 0.2434, 0.6607], ["Si", 0.2797, 0.6516, 0.1452], ["N", 0.4235, 0.3838, 0.9804], ["O", 0.6107, 0.9452, 0.5148], ["Si", 0.1427, 0.7066, 0.4537], ["O", 0.6026, 0.3776, 0.3721], ["O", 0.7439, 0.5738, 0.4167], ["N", 0.1056, 0.9647, 0.1815], ["O", 0.3902, 0.3517, 0.3739], ["N", 0.2222, 0.1578, 0.2635], ["O", 0.9371, 0.6507, 0.9686], ["O", 0.6313, 0.2732, 0.982], ["O", 0.8308, 0.3344, 0.4581], ["Si", 0.418, 0.3957, 0.8441], ["Ga", 0.4934, 0.2512, 0.026], ["Si", 0.5801, 0.4254, 0.6562], ["Ga", 0.8824, 0.4071, 0.1515], ["O", 0.0212, 0.7046, 0.771], ["Ga", 0.4115, 0.258, 0.507], ["O", 0.3801, 0.5754, 0.1009], ["N", 0.9029, 0.2782, 0.2426], ["Si", 0.3438, 0.6196, 0.7702], ["O", 0.1408, 0.5855, 0.399], ["O", 0.426, 0.1204, 0.9289], ["O", 0.0953, 0.8039, 0.3703], ["Si", 0.778, 0.7917, 0.2552], ["Ga", 0.6244, 0.7324, 0.8928], ["O", 0.6154, 0.7187, 0.5394], ["N", 0.9389, 0.4828, 0.2994], ["Si", 0.117, 0.2111, 0.9255], ["N", 0.5326, 0.0005, 0.0855], ["O", 0.0038, 0.1758, 0.8579]]}, "run_times": ["r²SCAN and HSE06 on the channel's crystal in our DFT code (4 atoms): 11 s on 16 vCPUs (Intel Xeon).", "melt, quench and vibrations of the glass with PET-MAD, 6 runs (123 atoms): 2,145 to 3,449 s each on 4 vCPUs (AMD EPYC).", "r²SCAN relaxation of the glass in our DFT code, 6 runs (123 atoms): 153 to 529 s each on 16 vCPUs (AMD EPYC, Intel Xeon).", "levels of the glass in our DFT code, once with HSE06 and twice with dielectric-dependent PBE0, 6 runs (123 atoms): 252 to 461 s each on 16 vCPUs (AMD EPYC, Intel Xeon).", "melt and quench of the insulator on the channel with PET-MAD, 10 runs (306 atoms): 658 to 2,105 s each on 16 vCPUs (AMD EPYC, Intel Xeon).", "r²SCAN relaxation of the stack in our DFT code, 10 runs (396 atoms): 363 to 963 s each on 16 vCPUs (AMD EPYC, Intel Xeon)."]}